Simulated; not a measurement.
{"formula": "HfIr3", "space_group": "Pm-3m", "property": "surface energy and work function", "of": {"face": "(1 1 0)", "terminations": ["2 Ir, with HfIr at 1.39 Å beneath it as cut", "HfIr, with 2 Ir at 1.39 Å beneath it as cut"]}, "method": {"name": "r²SCAN on a slab", "program": "dft", "known_error": "In our r²SCAN tests, work functions were 0.2 eV too low on average and up to 0.7 (37 faces of 16 crystals), and five elements' mean surface energies within 21% of measurement; compounds' are untested."}, "notes": ["The surface stress is rough: in our test on one face of a metal, it went from 0.8 to 1.9 N/m with the mesh and the thickness.", "The cut breaks 27.3 Hf–Ir (2.79 Å) and 27.3 Ir–Ir (2.79 Å) bonds per nm², for the two new faces together.", "The slab's two sides differ, so its energy and stress are their means, and any pair of numbers is in the order of the terminations.", "The slab is bare and stoichiometric. A learned potential (PET-OMat) chose its cut and starting positions, from which r²SCAN relaxed it, with its middle held. A reconstruction may have been missed, and no other thickness was tried.", "The values leave out spin–orbit coupling."], "structure": {"cell": {"a": 3.942}, "sites": [["Hf", "1a", 0, 0, 0], ["Ir", "3c", 0, 0.5, 0.5]], "relaxed_in": "r²SCAN", "starting_structure": "a measured one from the Crystallography Open Database", "slab": {"atoms": 24, "thickness_A": 16.7, "surface_cell": {"a": 3.94, "b": 5.58, "gamma": 90.0}}}, "values": {"mean_surface_energy_J_per_m2": 2.97, "work_function_eV": [4.66, 4.02], "mean_tensile_surface_stress_averaged_over_directions_N_per_m": 2.1, "outer_atoms_move_out_from_slab_middle_A": [{"Ir": -0.15}, {"Ir": -0.15, "Hf": -0.12}]}, "ground_state": {"method": "r²SCAN", "program": "dft", "energy_above_hull_meV_per_atom": 0, "magnetic_order": "none"}, "notes_on_the_results": {"notes": ["Another cut of this face gives 2.96 J/m²."]}, "run_times": {"this_property": ["The learned potential PET-OMat, first guess at the structure, which DFT may not use (4 atoms): 10 s on 4 vCPUs (AMD EPYC).", "The learned potential PET-OMat, screening and relaxations of candidate slabs, 3 runs (at most 112 atoms): from 27 s (1 face) to 42 s (8 faces) on 16 vCPUs, summing to 1.8 min.", "r²SCAN relaxation in a fixed cell, 5 runs (cell with vacuum): from 18 s (16 atoms, 100 k-points, 4 steps) to 83 s (48 atoms, 35 k-points, 5 steps) on 16 vCPUs, summing to 3.6 min.", "r²SCAN single point, 7 runs: from 15 s (4 atoms, 3,332 k-points) to 89 s (28 atoms, 100 k-points, cell with vacuum) on 4 vCPUs, summing to 5.0 min.", "r²SCAN single point, 3 runs (cell with vacuum): from 51 s (24 atoms, 140 k-points) to 1.7 min (48 atoms, 70 k-points) on 16 vCPUs (AMD EPYC), summing to 3.6 min.", "Together these used 2.8 vCPU-hours.", "These runs were for 5 cuts of its faces together."]}}